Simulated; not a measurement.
{"formula": "Sc6Mg7", "space_group": "R-3m", "property": "plasma frequency and Fermi velocity", "method": {"name": "r²SCAN", "program": "The DFT code and BoltzTraP2 26.3.1", "known_error": "In our tests on 28 metals, its plasma frequencies missed the measured ones by 13% in the median and were mostly too high, most of all in the magnets Fe and FeSn, at 1.7 and 2.6 times the measured."}, "notes": ["BoltzTraP2 interpolated the bands from 213 irreducible k-points. The sums over the Fermi surface are at 300 K, without spin–orbit coupling. The plasma frequency is Drude's, unscreened. All electrons are taken to have one mean free path λ, which isn't calculated. Correlations that make electrons heavier are left out."], "values": {"plasma_frequency_eV": 2.98, "rms_fermi_velocity_1e5_m_per_s": 2.62, "resistivity_times_mean_free_path_1e-16_ohm_m2": 15.4, "lowest_plasma_frequency_eV": 2.49, "highest_plasma_frequency_eV": 3.2, "resistivity_times_mean_free_path_along_best_axis_1e-16_ohm_m2": 13.3, "resistivity_times_mean_free_path_along_worst_axis_1e-16_ohm_m2": 22.0}, "structure": {"cell": {"a": 5.792, "c": 31.765}, "sites": [["Sc", "6c", 0, 0, 0.1654], ["Sc", "6c", 0, 0, 0.3494], ["Sc", "6c", 0, 0, 0.4545], ["Mg", "3a", 0, 0, 0], ["Mg", "18h", 0.1644, 0.8356, 0.743]], "relaxed_in": "r²SCAN", "starting_structure": "a calculated one from the Alexandria database"}, "ground_state": {"method": "r²SCAN", "program": "dft", "energy_above_hull_meV_per_atom": 75, "magnetic_order": "none"}, "notes_on_the_results": {"notes": ["The plasma frequency is 3.20 eV in the ab plane and 2.49 along c, with a root mean square of 2.98. On their own k-mesh, these sums have 1.17 states per eV and atom at the Fermi level.", "The resistivity times λ is 13.3 × 10⁻¹⁶ Ω m² in the ab plane and 22.0 along c, with a harmonic mean of 15.4."]}, "run_times": {"this_property": ["r²SCAN single point with band energies, 5 runs (13 atoms, 196 k-points): from 4 s (bands at 35 k-points) to 29 s (bands at 320 k-points) on 16 vCPUs, summing to 72 s.", "BoltzTraP2, band interpolation and Boltzmann transport, 3 runs (13 atoms, 13 bands): from 3 s (35 irreducible k-points) to 5 s (213 irreducible k-points) on 4 vCPUs (Intel Xeon), summing to 12 s.", "Together these used 20 vCPU-minutes."]}}